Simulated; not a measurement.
{"formula": "Rb2PaTaO6", "space_group": "P4mm", "property": "effective masses", "method": {"name": "r²SCAN without spin–orbit coupling or phonons, as the bare bands' conductivity masses, averaged over each edge's carriers at 300 K", "program": "The DFT code and BoltzTraP2 26.3.1"}, "notes": ["A carrier's mass is the harmonic mean over directions.", "The distance to the next band is the least at one k-point, among the states within 0.1 eV of the edge.", "A density-of-states mass gives the effective density of states at 300 K, and can lie under the conductivity mass where a band isn't parabolic.", "Values are capped at 50 mₑ. A heavier mass is only rough, and the interpolation's noise can make it far too light.", "In reality an actinide's 5f bands are much changed by spin–orbit coupling and by correlation, which are left out, so the figures for any edge that is made of them are only a rough guide.", "The remaining notes are on the crystal's structure and ground state.", "Few compounds of Pa have been made, so a missing competing phase is likelier than usual.", "Where empty 5f levels set the gap, that in r²SCAN can be far narrower than a hybrid functional's, and we haven't tested it against measurement.", "With spin–orbit coupling a gap in r²SCAN is usually too narrow, so it needn't be nearer the real one than the gap without."], "caution": "Some of these results are doubtful; see the notes after them.", "structure": {"cell": {"a": 5.912, "c": 4.361}, "sites": [["Rb", "2c", 0.5, 0, 0], ["Pa", "1a", 0, 0, 0.487], ["Ta", "1b", 0.5, 0.5, 0.54], ["O", "1a", 0, 0, 0.9857], ["O", "1b", 0.5, 0.5, 0.9584], ["O", "4d", 0.2626, 0.2626, 0.4818]], "relaxed_in": "r²SCAN", "starting_structure": "a calculated one from the Alexandria database"}, "values": {"electron_mass_mₑ": 25, "electron_masses_by_direction_mₑ": {"in the ab plane": 25, "along c": 24}, "electron_density_of_states_mass_mₑ": 14, "effective_density_of_conduction_states_at_300_K_per_cm3": 1.3e+21, "conduction_bottom_at": "Z", "distance_to_the_next_conduction_band_eV": 0.08, "hole_mass_mₑ": 2.8, "hole_masses_by_direction_mₑ": {"in the ab plane": 1.9, "along c": "over 50"}, "hole_density_of_states_mass_mₑ": 5.5, "effective_density_of_valence_states_at_300_K_per_cm3": 3.2e+20, "valence_top_at": "Z", "distance_to_the_next_valence_band_eV": 0.19}, "ground_state": {"method": "r²SCAN", "program": "dft", "energy_above_hull_meV_per_atom": 12, "magnetic_order": "none"}, "notes_on_the_results": {"notes": ["Holes, whose edge lies at Z: 1.85 mₑ in the ab plane and 330 along c, with a harmonic mean of 2.77. Their density-of-states mass, with all bands and valleys, is 5.46 mₑ. At the edge's own wavevector, the next band lies 0.26 eV lower. Among the states within 0.1 eV of the edge, that vertical distance falls to about 0.19 eV.", "HSE06 puts the conduction bottom at R, so the electrons' masses may differ from these."], "on_the_method": {"known_error": "We have no test on bands as narrow as its electrons', whose masses depend strongly on the functional, and whose real carriers often hop as small polarons."}}, "run_times": {"this_property": ["r²SCAN single point with band energies, 2 runs (10 atoms, 54 k-points): 12 s (bands at 48 k-points) and 18 s (bands at 102 k-points) on 4 vCPUs (Intel Xeon).", "r²SCAN single point with band energies, 3 runs (10 atoms, 54 k-points): from 14 s (bands at 246 k-points) to 18 s (bands at 320 k-points) on 16 vCPUs (Intel Xeon), summing to 46 s.", "BoltzTraP2, band interpolation and Boltzmann transport (10 atoms, 7 bands, 360 irreducible k-points): 6 s on 4 vCPUs (AMD EPYC).", "Together these used 15 vCPU-minutes."]}}